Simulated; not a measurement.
{"film": "amorphous In–Ga oxide (In:Ga = 1:5)", "defect": "an oxygen vacancy", "method": "Plane-wave PAW DFT in VASP 6.6.1, with the potentials In_d, Ga_d_GW, Zn, O and H, at 450 eV, in a periodic amorphous cell of about 72 metal atoms, made self-consistent at the one k-point (¼, ¼, ¼). Each run begins with a rough one in PBEsol, which in a charged cell gives a BRMIX warning, as it starts from neutral atoms. Every run is a single point at a structure that r²SCAN relaxed in our DFT code, in a cell that a learned potential had quenched. A defect's structure is a minimum from a search about one site. It needn't be the lowest there, nor its charge the stable one. The cell has one defect for about 100 O, and a uniform background cancels any charge. Its O are matched to the perfect film's by the least movement, which also names any vacant site, and a distance from the defect is from the nearest of that site and its H. r²SCAN and LAK are meta-GGAs, and HSE06 is a screened hybrid. A quadrupole coupling, as NMR sees it, is C_Q = eQV_zz/h, where V_zz is the largest principal value in size of the electric field gradient at the nucleus, with the atoms at rest and no spin. η is that tensor's asymmetry, from 0 to 1, and near 1 the sign of C_Q means little. Q is 2.85783 for ²H, −25.58 for ¹⁷O, 772 for ¹¹⁵In, 107 for ⁷¹Ga and 122 for ⁶⁷Zn, in mb (Pyykkö, Mol. Phys. 116, 1328, 2018), the last good to 8%. The cores are frozen, so their polarisation is left out. The atoms described are any H, any hydroxyl's O, the nearest metal to any H on metal and, where electrons are trapped, the nearby metal or pair of metals whose spheres gain most s electrons in r²SCAN. Beside an H, those must also match the metals that hold the electrons in our DFT code. If that leaves no O or no metal, the most changed one is added, which is that within 4 Å whose 1s level the defect moves most, up or down. In, Ga and Zn count as bonded to O within 2.65, 2.35 and 2.5 Å, and to H within 2.45, 2.2 and 2.25, and H to O within 1.3.", "film's_making": "The film is modelled by 8 cubic, periodic and stoichiometric cells of 180 atoms, with no surface and no hydrogen of their own. A learned potential cooled each from a melt, at 10 K/ps from 1,900 to 700 K, at no pressure. r²SCAN relaxed the cells to zero pressure, though a cube keeps a shear stress of about 1 GPa, and aged them: it put a vacancy (neutral, and +2) or a proton at each O, or a hydride beside each metal atom, relaxed, undid that and relaxed again, and kept any form that was over 0.04 eV lower with no O–O or metal–metal bond. A wider search can still find lower ones. A sputtered or ALD film isn't made so, and its structure may differ.", "known_errors": "Against PySCF's r²SCAN with all electrons in 11 small molecules, the gradients at In, Ga and Zn were on average 10 to 12% too small with the usual potentials, and 2 to 4% with semicore ones, which free the next s and p shells. With either they were about 4% too small at O, and 3% too large at H. In four cells of amorphous InGaZnO₄, semicore potentials raised In's by 10%, Ga's by 9% and Zn's by 4%. No value here is corrected for that. In five defects' cells with the usual potentials, a cutoff of 600 eV or four k-points moved an element's in r²SCAN by under 1% on average. No larger cell was tried, and no second code has repeated a film.", "lab_check": "Against seven measured couplings of Zn, Ga and O in crystalline oxides and hydroxides, r²SCAN's median miss was 20%, which misses our bar of 15%, LAK's 20% and HSE06's 18%. r²SCAN's were 20 to 26% too small at three Ga, 43% at the one Zn, and up to 17% too large at three O. With semicore potentials, which we tried afterwards, its median miss was 18%. We found none at In or H, or in a film.", "series": "Quadrupole couplings: oxygen vacancies in amorphous In–Ga oxide (In:Ga = 1:5)", "cell": {"name": "cell 1, site 81", "atoms_with_no_defect": "In12 Ga60 O108", "side_Å": 12.97, "film's_density_g/cm³": 5.5}, "charge": "+2", "metals_about_the_vacant_site_in_the_perfect_film": "InGa3", "atoms_within_4_Å_of_the_defect_or_described_below,_by_their_numbers_in_this_cell,_xyz_in_Å": "the vacant site: 0.00 0.00 0.00; O 104: 0.59 -0.31 1.54; In 6: 1.53 -1.32 -0.19; Ga 23: 0.46 1.53 1.51; O 78: 1.70 0.28 -1.63; Ga 60: 0.33 1.53 -1.81; O 161: -0.38 -2.40 -0.34; O 177: 0.70 2.40 -0.14; O 133: -1.33 1.88 1.49; Ga 45: -2.15 -1.82 0.05; O 175: -0.86 0.50 -2.84; O 101: -2.32 -1.12 1.76; O 118: -2.66 -0.79 -1.48; Ga 54: -0.29 -1.07 3.07; Ga 69: -2.68 0.75 2.30; O 166: 2.16 -2.77 1.12; O 171: -1.82 2.67 -1.83; In 7: -1.62 3.36 0.12; Ga 63: -2.70 0.98 -2.41; O 144: 1.69 2.20 2.73; O 90: 3.44 -0.50 1.86; Ga 61: -0.62 -1.11 -3.76; O 145: 3.51 -1.56 -1.10", "about_this_form": ["The film doesn't go back once this defect is undone, so its changes include a lasting rearrangement."], "nuclei": [{"nucleus": "¹⁷O of atom 177", "is": "the most changed O within 4 Å", "neighbours_(and_how_many_O_each_metal_has)": "Ga at 1.89 Å (4 O), Ga at 1.92 Å (4 O), In at 2.25 Å (5 O), In at 2.53 Å (5 O)", "from_the_defect_Å": 2.51, "in_the_perfect_film": "Ga at 1.94 Å (5 O), Ga at 1.95 Å (5 O), In at 2.19 Å (6 O), In at 2.41 Å (5 O)", "moved_from_there_Å": 0.11, "in_the_perfect_film_in_r²SCAN": {"C_Q_MHz": -1.52, "η": 0.85}, "C_Q_MHz": {"r²SCAN": 2.97, "LAK": 2.83, "HSE06": 3.11}, "η": {"r²SCAN": 0.93, "LAK": 0.95, "HSE06": 0.9}}, {"nucleus": "⁷¹Ga of atom 60", "is": "the most changed metal within 4 Å", "neighbours": "O at 1.84, 1.85, 1.88 and 1.92 Å; nearest metal Ga at 2.94 Å", "from_the_defect_Å": 2.39, "in_the_perfect_film": "O at 1.87, 1.92, 1.92, 1.95 and 2.07 Å; nearest metal Ga at 3.07 Å", "moved_from_there_Å": 0.34, "in_the_perfect_film_in_r²SCAN": {"C_Q_MHz": 12.2, "η": 0.41}, "C_Q_MHz": {"r²SCAN": 27.1, "LAK": 27.2, "HSE06": 27.8}, "η": {"r²SCAN": 0.19, "LAK": 0.19, "HSE06": 0.18}}], "other_atoms_within_4_Å": {"columns": "the atom (and its neighbours), its distance from the defect in Å, C_Q in MHz in the perfect film in r²SCAN, the same here in r²SCAN, LAK and HSE06, and η here in r²SCAN", "rows": ["O 104 (InGa2) 1.68 -3.43 6.20 5.83 6.41 0.36", "In 6 (5 O, was 6 O) 2.03 162 307 304 321 0.59", "Ga 23 (4 O, was 5 O) 2.20 -21.8 18.0 17.9 18.6 0.57", "O 78 (InGa2) 2.37 3.76 5.57 5.21 5.79 0.41", "O 161 (InGa2, was In2Ga2) 2.45 -3.20 4.25 3.98 4.45 0.86", "O 133 (InGa2) 2.74 5.15 5.27 4.81 5.58 0.15", "Ga 45 (4 O) 2.82 12.3 -11.7 -11.7 -12.1 0.94", "O 175 (Ga3) 3.00 5.77 5.62 5.24 5.85 0.59", "O 101 (Ga3, was Ga4) 3.12 -4.06 -4.24 -4.08 -4.36 0.92", "O 118 (Ga3) 3.14 6.73 6.79 6.53 6.91 0.50", "Ga 54 (4 O, was 5 O) 3.27 -26.8 -21.4 -21.6 -22.2 0.76", "Ga 69 (6 O) 3.61 11.7 14.9 15.1 15.3 0.48", "O 166 (In2Ga) 3.69 4.91 4.02 3.65 4.26 0.52", "O 171 (InGa2) 3.71 5.99 5.09 4.84 5.23 0.12", "In 7 (5 O) 3.73 -129 141 139 150 0.68", "Ga 63 (5 O) 3.75 -16.4 -21.7 -21.9 -22.4 0.52", "O 144 (InGa2, was In2Ga2) 3.89 3.99 4.64 4.39 4.86 0.56", "O 90 (InGa2) 3.94 5.18 5.05 4.73 5.23 0.21", "Ga 61 (4 O) 3.97 26.3 26.0 26.0 27.0 0.31", "O 145 (In2Ga) 3.99 5.76 5.65 5.36 5.84 0.54"]}, "run_times": ["r²SCAN ground state, with core levels and field gradients, in VASP, 2 runs (179 to 180 atoms): 468 to 590 s each on 16 vCPUs (Intel Xeon).", "LAK ground state, with core levels and field gradients, in VASP (179 atoms): 520 s on 16 vCPUs (Intel Xeon).", "HSE06 ground state, with core levels and field gradients, in VASP (179 atoms): 3,398 s on 16 vCPUs (Intel Xeon)."]}